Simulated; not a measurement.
{"property": "energy of a planar fault", "host": "Cu3Au", "host_structure": "L1₂", "fault": "antiphase boundary on (1 1 1), with a shift of 1/2[1 -1 0]", "series": ["The antiphase boundary on (1 1 1), with a shift of 1/2[1 -1 0] in L1₂ crystals", "Planar faults in L1₂ Cu3Au"], "definition": "The energy is the excess over the perfect crystal, for each unit of the fault's area.", "method": "r²SCAN, with plane waves and PAW, in a periodic cell of 44 atoms with no vacuum, and one fault in its 24 Å. The learned potential PET-MAD relaxed 4 shaken starts, and 4 in cells doubled in the plane. r²SCAN relaxed the ideal structure, the potential's lowest and a shake of the best, with the atoms and the cell's third vector free. No atom was added or removed. The plane waves faded out smoothly about a cutoff of 450 eV, with Gaussian smearing of 0.2 eV, and energies are taken to zero width. It was relaxed on 8×8×2 k-points, and its energy is on 15×15×4. The DFT code's search for lower electronic states ran on each final structure, on the coarser mesh, and included magnetic ones. PBEsol, RPBE and LDA repeated it as single points on r²SCAN's structures, at 360, 360 and 360 eV. The structures were scaled by 0.994 for PBEsol, 1.024 for RPBE and 0.983 for LDA, which brings the pure host to that functional's own volume. There is no spin–orbit coupling, and no vibration or temperature. Neighbours are listed out to 3.22 Å, or to 1.22 times the nearest one's distance if that is more.", "known_errors": "This method missed its check against measurements. On 15 faults in eight ordered metals the median error was 41% (57 mJ/m²), 13 were too high, seven of them twofold or more, and only 52 of 75 pairs were in the right order. Cells half as long again moved 14 faults' energies by 1.2 mJ/m² (0.5%) on average, and at most by 9 (2.5%). A search with about three times the starts changed none of 19 boundaries drawn at random. A metal's expansion is an estimate, corrected by the finer mesh's stress and a guessed stiffness, and can differ by 0.05 Å from its relaxed structure's.", "fault_energy_mJ_per_m2": {"r2SCAN": 96.3, "PBEsol": 101, "RPBE": 72.9, "LDA": 113}, "agreement": "The methods agree on the sign. They span 40.1, or 42% of their mean size.", "at_the_fault_r2SCAN": {"energy_for_each_cell_of_the_plane_meV": 145.1, "area_of_that_cell_ang2": 24.15, "on_the_coarser_mesh_mJ_per_m2": 99.0, "expansion_along_the_normal_ang": 0.03, "nearest_inequivalent_atoms": [{"element": "Cu", "height_ang": -3.22, "neighbours_ang": "2 Cu at 2.619, 1 Au at 2.623, 2 Cu at 2.633, 1 Au at 2.636, 1 Cu at 2.637, 2 Au at 2.643, 2 Cu at 2.662, 1 Cu at 2.679", "bader_charge_e": 0.19}, {"element": "Cu", "height_ang": -3.22, "neighbours_ang": "1 Au at 2.595, 2 Cu at 2.619, 1 Au at 2.632, 4 Cu at 2.639, 2 Au at 2.640, 2 Cu at 2.662", "bader_charge_e": 0.2}, {"element": "Au", "height_ang": -3.19, "neighbours_ang": "4 Cu at 2.638, 3 Cu at 2.645, 4 Cu at 2.657, 1 Cu at 2.676", "bader_charge_e": -0.57}, {"element": "Au", "height_ang": -1.11, "neighbours_ang": "1 Cu at 2.595, 2 Cu at 2.615, 2 Cu at 2.623, 2 Cu at 2.643, 2 Cu at 2.667, 2 Cu at 2.676, 1 Au at 2.797", "bader_charge_e": -0.52}, {"element": "Cu", "height_ang": -1.05, "neighbours_ang": "2 Cu at 2.571, 1 Cu at 2.585, 1 Au at 2.615, 2 Cu at 2.639, 1 Au at 2.659, 1 Au at 2.667, 1 Au at 2.676, 2 Cu at 2.694, 1 Cu at 2.710", "bader_charge_e": 0.18}, {"element": "Cu", "height_ang": -1.0, "neighbours_ang": "3 Cu at 2.571, 2 Cu at 2.585, 2 Au at 2.643, 1 Au at 2.676, 2 Cu at 2.679, 2 Cu at 2.696", "bader_charge_e": 0.14}, {"element": "Cu", "height_ang": 1.06, "neighbours_ang": "3 Cu at 2.571, 2 Cu at 2.585, 2 Au at 2.643, 1 Au at 2.676, 2 Cu at 2.679, 2 Cu at 2.696", "bader_charge_e": 0.14}, {"element": "Cu", "height_ang": 1.11, "neighbours_ang": "2 Cu at 2.571, 1 Cu at 2.585, 1 Au at 2.615, 2 Cu at 2.639, 1 Au at 2.659, 1 Au at 2.667, 1 Au at 2.676, 2 Cu at 2.694, 1 Cu at 2.710", "bader_charge_e": 0.18}, {"element": "Au", "height_ang": 1.16, "neighbours_ang": "1 Cu at 2.595, 2 Cu at 2.615, 2 Cu at 2.623, 2 Cu at 2.643, 2 Cu at 2.667, 2 Cu at 2.676, 1 Au at 2.797", "bader_charge_e": -0.52}, {"element": "Cu", "height_ang": 3.28, "neighbours_ang": "2 Cu at 2.619, 1 Au at 2.623, 2 Cu at 2.633, 1 Au at 2.636, 1 Cu at 2.637, 2 Au at 2.643, 2 Cu at 2.662, 1 Cu at 2.679", "bader_charge_e": 0.19}]}, "starts_on_the_coarser_mesh_r2SCAN": [{"start": "the ideal structure", "atoms": 44, "energy_mJ_per_m2": 99.0, "sideways_move_from_the_ideal_ang": 0.0, "ended": "as the one given"}, {"start": "the potential's lowest", "atoms": 44, "energy_mJ_per_m2": 99.1, "sideways_move_from_the_ideal_ang": 0.0}, {"start": "a shake of the best", "atoms": 44, "energy_mJ_per_m2": 99.1, "sideways_move_from_the_ideal_ang": 0.0}], "perfect_crystal_r2SCAN": {"space_group": "Pm-3m (221)", "unstrained_cell_to_which_the_indices_refer": {"a_ang": 3.734, "b_ang": 3.734, "c_ang": 3.734, "alpha": 90.0, "beta": 90.0, "gamma": 90.0}, "bulk_modulus_at_fixed_shape_and_sites_GPa": 161, "atoms": [{"element": "Cu", "neighbours_ang": "4 Au at 2.640, 8 Cu at 2.640", "bader_charge_e": 0.19}, {"element": "Au", "neighbours_ang": "12 Cu at 2.640", "bader_charge_e": -0.57}]}, "structure_r2SCAN": {"space_group": "C2/m (12)", "cell_ang": [[5.281, 0.0, 0.0], [2.64, 4.573, 0.0], [1.328, 0.766, 23.74]], "atoms_ang": ["Cu 3.960 3.811 1.065", "Cu 5.281 1.524 1.065", "Cu 6.601 3.811 1.067", "Au 2.640 1.524 1.062", "Cu 3.962 0.767 3.220", "Cu 2.645 3.048 3.220", "Cu 1.328 0.766 3.221", "Au 5.284 3.050 3.224", "Cu 6.612 2.293 5.383", "Cu 5.292 4.579 5.383", "Cu 3.970 2.292 5.389", "Au 7.931 4.579 5.367", "Cu 3.969 3.828 7.530", "Cu 5.300 1.523 7.530", "Cu 6.630 3.828 7.528", "Au 2.655 1.533 7.555", "Cu 4.017 0.754 9.702", "Cu 2.662 3.102 9.702", "Cu 1.322 0.763 9.744", "Au 5.328 3.076 9.643", "Cu 5.223 4.580 11.854", "Cu 6.578 2.233 11.854", "Cu 7.919 4.572 11.811", "Au 3.912 2.259 11.912", "Cu 5.272 1.507 14.025", "Cu 3.941 3.812 14.025", "Cu 2.610 1.507 14.027", "Au 6.585 3.802 14.000", "Cu 2.629 3.042 16.173", "Cu 3.949 0.755 16.173", "Cu 5.271 3.043 16.167", "Au 1.309 0.756 16.188", "Cu 5.278 4.568 18.335", "Cu 6.595 2.287 18.335", "Cu 7.913 4.568 18.334", "Au 3.957 2.284 18.332", "Cu 5.280 1.524 20.490", "Cu 3.960 3.811 20.490", "Cu 2.639 1.524 20.489", "Au 6.600 3.811 20.493", "Cu 2.644 3.051 22.648", "Cu 3.964 0.764 22.648", "Cu 5.284 3.051 22.648", "Au 1.324 0.764 22.648"]}, "run_times": ["r²SCAN relaxation of the perfect crystal, in the DFT code (4 atoms): 24 s on 8 vCPUs (AMD EPYC).", "a search of a boundary's structures on the learned potential PET-MAD (44 atoms): 38 s on 16 vCPUs (Intel Xeon).", "r²SCAN relaxation of a fault, with single points of it and of the perfect crystal, in the DFT code (44 atoms): 1,053 s on 16 vCPUs (AMD EPYC).", "PBEsol search for the perfect crystal's volume, in the DFT code (4 atoms): 5 s on 8 vCPUs (AMD EPYC).", "PBEsol single points on r²SCAN's structures, in the DFT code (44 atoms): 269 s on 16 vCPUs (AMD EPYC).", "RPBE search for the perfect crystal's volume, in the DFT code (4 atoms): 9 s on 8 vCPUs (AMD EPYC).", "RPBE single points on r²SCAN's structures, in the DFT code (44 atoms): 340 s on 16 vCPUs (AMD EPYC).", "LDA search for the perfect crystal's volume, in the DFT code (4 atoms): 6 s on 8 vCPUs (AMD EPYC).", "LDA single points on r²SCAN's structures, in the DFT code (44 atoms): 315 s on 16 vCPUs (AMD EPYC)."]}